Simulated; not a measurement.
{"formula": "CsErHgS3", "space_group": "Cmcm", "property": "effective masses", "method": {"name": "r²SCAN+rVV10 without spin–orbit coupling or phonons, as the bare bands' conductivity masses, averaged over each edge's carriers at 300 K", "program": "Our DFT code and BoltzTraP2 26.3.1", "known_error": "We have no test with 4f electrons in the core, and in our tests against HSE06 with spin–orbit coupling, r²SCAN's mean masses were 8% off for the electrons of 12 semiconductors and 13% off for the holes of nine, which were mostly too light."}, "notes": ["A carrier's mass is the harmonic mean over directions.", "The distance to the next band is the least at one k-point, among the states within 0.1 eV of the edge.", "Spin–orbit coupling on its heavy atoms can change the masses markedly.", "Real 4f levels, which are left out, can lie within the gap, and then take the place of a band edge.", "The remaining notes are on the crystal's structure and ground state.", "Er is calculated as trivalent, with its 4f electrons held in the core, so their moment and levels are left out. Its PAW file is pslibrary's, regenerated with an added f projector that was set by agreement with VASP.", "The gap in r²SCAN+rVV10 is usually too narrow, but the 4f levels that are left out, above all Pr's and Tb's, can really lie inside a wide gap, and make the real one narrower still.", "The ground state's values with spin–orbit coupling are our DFT code's without it, plus the changes that VASP finds in r²SCAN, since our DFT code can't add it with our PAW files that hold 4f electrons in the core."], "structure": {"cell": {"a": 4.068, "b": 15.415, "c": 10.577}, "sites": [["Cs", "4c", 0, 0.2634, 0.25], ["Er", "4a", 0, 0, 0], ["Hg", "4c", 0, 0.5559, 0.25], ["S", "4c", 0, 0.9469, 0.25], ["S", "8f", 0, 0.382, 0.5364]], "relaxed_in": "r²SCAN+rVV10", "starting_structure": "a calculated one from the Open Quantum Materials Database"}, "values": {"electron_mass_mₑ": 0.39, "electron_masses_by_direction_mₑ": {"along c": 0.31, "along a": 0.35, "along b": 0.63}, "electron_density_of_states_mass_mₑ": 0.39, "effective_density_of_conduction_states_at_300_K_per_cm3": 6e+18, "conduction_bottom_at": "Γ", "distance_to_the_next_conduction_band_eV": 0.7, "hole_mass_mₑ": 0.96, "hole_masses_by_direction_mₑ": {"along a": 0.42, "along c": 1.6, "along b": 9.9}, "hole_density_of_states_mass_mₑ": 1.6, "effective_density_of_valence_states_at_300_K_per_cm3": 4.9e+19, "valence_top_at": "Γ", "distance_to_the_next_valence_band_eV": 0.05}, "ground_state": {"method": "r²SCAN+rVV10", "program": "our DFT code", "energy_above_hull_meV_per_atom": 16, "magnetic_order_without_4f_moments": "none"}, "run_times": {"this_property": ["Our DFT code, r²SCAN+rVV10 single point with band energies, 6 runs (12 atoms, 48 k-points): from 5 s (bands at 42 k-points) to 15 s (bands at 320 k-points) on 16 vCPUs (AMD EPYC), summing to 56 s.", "BoltzTraP2, band interpolation and Boltzmann transport (12 atoms, 5 bands, 484 irreducible k-points): 13 s on 4 vCPUs (AMD EPYC).", "Together these used 16 vCPU-minutes."]}}